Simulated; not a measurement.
{"formula": "Sn4GeS6", "space_group": "Cc", "property": "electric field gradients and quadrupole couplings", "method": {"name": "r²SCAN+rVV10", "program": "dft", "known_error": "In our tests on 74 crystals, 83 quadrupole couplings of various elements lay typically 10% from the measured ones, and within 25% four times in five, though small ones can be far off."}, "notes": ["The gradients are for atoms at rest. Vzz is the tensor's principal value of largest size. A coupling is the size of eQVzz/h, for the isotope's tabulated quadrupole moment Q (Stone, IAEA, INDC(NDS)-0833, 2021). A site's number counts its element's sites in the structure's order.", "Spin–orbit coupling is left out, which can move the gradients at and beside Sn. In our tests it moved some heavy elements' by next to nothing, and Bi's in Bi₂Se₃ by over half.", "The remaining notes are on the crystal's structure and ground state.", "The gap in r²SCAN+rVV10 is typically 20 to 30% too narrow, by our tests."], "caution": "Some of these results are doubtful; see the notes after them.", "values": {"sites": {"Sn1": {"Vzz_1e21_V_per_m2": -20.1, "asymmetry": 0.58}, "Sn2": {"Vzz_1e21_V_per_m2": -9.02, "asymmetry": 0.48}, "Sn3": {"Vzz_1e21_V_per_m2": -20.6, "asymmetry": 0.21}, "Sn4": {"Vzz_1e21_V_per_m2": -12.6, "asymmetry": 0.31}, "Ge": {"Vzz_1e21_V_per_m2": -4.13, "asymmetry": 0.13, "isotope": "73Ge", "quadrupole_coupling_size_MHz": 19.5, "highest_NQR_line_MHz": 3.25}, "S1": {"Vzz_1e21_V_per_m2": -4.87, "asymmetry": 0.9, "Vzz_axis": "at 61° to its shortest bond (to Sn)", "isotope": "33S", "quadrupole_coupling_size_MHz": 8.17, "highest_NQR_line_MHz": 4.61}, "S2": {"Vzz_1e21_V_per_m2": 10.2, "asymmetry": 0.83, "Vzz_axis": "towards a neighbouring Ge", "isotope": "33S", "quadrupole_coupling_size_MHz": 17.2, "highest_NQR_line_MHz": 9.52}, "S3": {"Vzz_1e21_V_per_m2": -7.52, "asymmetry": 0.55, "Vzz_axis": "at 82° to its shortest bond (to Sn)", "isotope": "33S", "quadrupole_coupling_size_MHz": 12.6, "highest_NQR_line_MHz": 6.62}, "S4": {"Vzz_1e21_V_per_m2": 12.2, "asymmetry": 0.78, "Vzz_axis": "towards a neighbouring Ge", "isotope": "33S", "quadrupole_coupling_size_MHz": 20.4, "highest_NQR_line_MHz": 11.2}, "S5": {"Vzz_1e21_V_per_m2": 10.2, "asymmetry": 0.92, "Vzz_axis": "towards a neighbouring Ge", "isotope": "33S", "quadrupole_coupling_size_MHz": 17.0, "highest_NQR_line_MHz": 9.64}, "S6": {"Vzz_1e21_V_per_m2": -11.7, "asymmetry": 0.89, "Vzz_axis": "at 89° to its shortest bond (to Ge)", "isotope": "33S", "quadrupole_coupling_size_MHz": 19.7, "highest_NQR_line_MHz": 11.1}}}, "structure": {"cell": {"a": 16.322, "b": 6.923, "c": 13.354, "beta": 125.59}, "sites": [["Sn", "4a", 0, 0.043, 0], ["Sn", "4a", 0.0267, 0.4002, 0.2954], ["Sn", "4a", 0.1804, 0.1948, 0.8034], ["Sn", "4a", 0.3247, 0.3132, 0.1936], ["Ge", "4a", 0.2692, 0.2077, 0.5893], ["S", "4a", 0.0296, 0.223, 0.845], ["S", "4a", 0.1093, 0.2663, 0.5205], ["S", "4a", 0.1441, 0.1423, 0.2146], ["S", "4a", 0.3124, 0.4559, 0.5287], ["S", "4a", 0.3078, 0.0609, 0.0319], ["S", "4a", 0.3632, 0.1766, 0.7916]], "relaxed_in": "r²SCAN+rVV10", "starting_structure": "a calculated one from the Alexandria database"}, "ground_state": {"method": "r²SCAN+rVV10", "program": "dft", "energy_above_hull_meV_per_atom": 110, "magnetic_order": "none"}, "notes_on_the_results": {"notes": ["By Löwdin's projections, S2's p orbital along the axis of Vzz holds 1.33 electrons, and the two across it 1.61 each on average; S4's p orbital along the axis of Vzz holds 1.30 electrons, and the two across it 1.64 each on average; S6's p orbital along the axis of Vzz holds 1.75 electrons, and the two across it 1.42 each on average. These counts move charge from anions to cations, so they compare only between sites with like neighbours, and to about 0.03 electron. In our tests such counts followed large changes of a gradient, but not always those of about 10%.", "Where the asymmetry is near 1, Vzz's sign and axis say little."]}, "run_times": {"this_property": ["r²SCAN+rVV10 single point with electric field gradients (22 atoms, 72 k-points): 26 s on 16 vCPUs (AMD EPYC).", "r²SCAN+rVV10 single point (22 atoms, 72 k-points): 38 s on 16 vCPUs (AMD EPYC).", "Together these used 17 vCPU-minutes."]}}